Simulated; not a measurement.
{"formula": "La2SiO5", "space_group": "C2/c", "property": "Seebeck coefficient against doping and temperature", "of": {"carriers": "holes"}, "method": {"name": "Boltzmann equation at a constant relaxation time, on HSE06's bands with spin–orbit coupling, as our own script fitted them to its levels and r²SCAN's", "program": "The DFT code and BoltzTraP2 26.3.1", "known_error": "In our only tests with gaps over 1 eV in r²SCAN, on three oxides and TiCoSb, whose gaps reach 2.2 eV, it fell short of all 14 measured coefficients, typically by a third. Our checks add no k-points between the lines that a note describes, so a value can occasionally be off by several times what they show, above all where many bands cross near an edge, as in a supercell."}, "notes": ["Each mass is that of one parabolic band with as many holes and the same conductivity or Seebeck coefficient.", "The values without an axis are for grains of all orientations side by side. In so low a symmetry the axes are the conductivity's principal ones, which are found anew at each doping and temperature.", "While one sign of carrier conducts, the coefficient depends on how the relaxation time changes with energy, and not on its length. The second set of values has scattering in proportion to the density of states, which in doped crystals missed measurements by more, nearly always falling short, and sometimes had the wrong sign.", "Doping only moves the Fermi level in the static crystal's bands, which is crude at 10²¹ per cm³. Phonon drag and polarons are left out, and whether the crystal can be so doped or so heated isn't calculated.", "The remaining notes are on the crystal's structure and ground state.", "The gap in r²SCAN is typically 20 to 30% too narrow, by our tests."], "caution": "Some of these results are doubtful; see the notes after them.", "values": {"net_doping_per_cm3": [1e+18, 1e+19, 1e+20, 1e+21], "seebeck_coefficient_microvolt_per_K": {"300 K": [710, 512, 317, 139], "600 K": [800, 602, 404, 211], "900 K": [847, 649, 450, 255]}, "seebeck_coefficient_with_scattering_by_density_of_states_microvolt_per_K": {"300 K": [632, 434, 238, 60], "600 K": [740, 542, 345, 155], "900 K": [800, 602, 404, 211]}, "seebeck_coefficient_by_axis_microvolt_per_K": {"best conducting": {"300 K": [701, 503, 307, 129], "600 K": [788, 589, 391, 197], "900 K": [833, 635, 437, 240]}, "second": {"300 K": [730, 532, 337, 157], "600 K": [824, 626, 428, 235], "900 K": [869, 671, 472, 276]}, "third": {"300 K": [723, 525, 330, 151], "600 K": [811, 613, 415, 221], "900 K": [857, 659, 460, 264]}}, "conductivity_over_relaxation_time_1e18_per_ohm_m_s": {"300 K": [0.0043, 0.043, 0.42, 3.2], "600 K": [0.0022, 0.022, 0.21, 1.9], "900 K": [0.0015, 0.015, 0.15, 1.4]}, "conductivity_over_relaxation_time_by_axis_1e18_per_ohm_m_s": {"best conducting": {"300 K": [0.0084, 0.084, 0.81, 5.9], "600 K": [0.0039, 0.039, 0.38, 3.3], "900 K": [0.0025, 0.025, 0.25, 2.3]}, "second": {"300 K": [0.0027, 0.027, 0.26, 2.2], "600 K": [0.0016, 0.016, 0.16, 1.5], "900 K": [0.0013, 0.013, 0.13, 1.2]}, "third": {"300 K": [0.0018, 0.018, 0.18, 1.4], "600 K": [0.001, 0.01, 0.099, 0.9], "900 K": [0.00073, 0.0073, 0.073, 0.69]}}, "fermi_level_below_the_valence_band_top_eV": {"300 K": [-0.15, -0.09, -0.03, 0.04], "600 K": [-0.38, -0.26, -0.14, -0.02], "900 K": [-0.63, -0.45, -0.27, -0.08]}, "conductivity_mass_in_electron_masses": {"300 K": [6.5, 6.6, 6.8, 8.9], "600 K": [13, 13, 13, 15], "900 K": [19, 19, 19, 20]}, "seebeck_mass_in_electron_masses": {"300 K": [5.4, 5.4, 5.4, 5.5], "600 K": [5.4, 5.4, 5.4, 5.3], "900 K": [5.2, 5.1, 5.1, 5.1]}, "highest_power_factor_over_relaxation_time_1e10_W_per_m_K2_s": {"300 K": 6.5, "600 K": 8.4, "900 K": 9.1}, "doping_at_that_power_factor_per_cm3": {"300 K": 6e+20, "600 K": 1e+21, "900 K": 1e+21}, "seebeck_coefficient_at_that_power_factor_microvolt_per_K": {"300 K": 177, "600 K": 211, "900 K": 255}, "gap_of_these_bands_eV": 6.28}, "structure": {"cell": {"a": 14.846, "b": 7.052, "c": 11.072, "beta": 121.6}, "sites": [["La", "8f", 0.0369, 0.2495, 0.4628], ["La", "8f", 0.1461, 0.1235, 0.8313], ["Si", "8f", 0.1787, 0.4153, 0.3126], ["O", "8f", 0.0167, 0.0891, 0.8947], ["O", "8f", 0.0964, 0.5143, 0.1589], ["O", "8f", 0.118, 0.2203, 0.3124], ["O", "8f", 0.1913, 0.4448, 0.9386], ["O", "8f", 0.2067, 0.13, 0.6649]], "relaxed_in": "r²SCAN", "starting_structure": "a calculated one from the Alexandria database"}, "ground_state": {"method": "r²SCAN", "program": "dft", "energy_above_hull_meV_per_atom": 23, "magnetic_order": "none"}, "notes_on_the_results": {"notes": ["The holes are so heavy that they may hop rather than move in bands, which the calculation assumes.", "The bands are r²SCAN's, corrected by a fit to HSE06's own levels at 48 k-points. Near the edges the fit misses a point that is left out of it by about 13 meV, on average.", "The bands have a gap of 6.28 eV, against a gap of 5.13 eV in r²SCAN with spin–orbit coupling. HSE06 places f bands only roughly, so these results would be unreliable if the narrow f bands of La lay near a band edge, which this calculation doesn't tell.", "Within 0.3 eV of their top, the valence bands have maxima at Γ (one valley), at Γ (one valley, 0.06 eV lower), at the zone-boundary point k = (1, 0, 0) (one valley, 0.07 eV lower), at Γ (one valley, 0.12 eV lower) and further off at other points. Here k is in the reciprocal axes of the conventional cell. Valleys with a barrier of under 15 meV between them count as one. Where two bands cross, the interpolation can make the crossing look like a valley.", "The sums count the calculated bands' states within 1.2 eV of the band edges, with BoltzTraP2's limit on the Fermi function's argument (fd._FD_XMAX) set to 60. For the second set, our script finds the mean squared velocity at each energy in bins of 0.005 meV, on up to eight randomly shifted k-meshes.", "BoltzTraP2 interpolated the bands from 883 k-points that symmetry leaves distinct, and misses further points near the edges by about 1 meV. The crystal's lattice planes lie up to 9.4 Å apart, so each k-point near a band edge was put on a line of 16 across the zone, at right angles to those planes. As a check, the sums were repeated with lines of half as many, and with a Fourier series that is smoother from one line to the next, each time with other random shifts. That changes the given tables of Seebeck coefficients and conductivities by 3% or less, with a coefficient's size taken as at least 86 μV/K and at most 500.", "The highest power factor is sought among the dopings of 10¹⁷ to 10²¹ per cm³ that give the coefficient the carriers' own sign, and leave the Fermi level within 0.5 eV of the gap. At 600 and 900 K it is still rising at one of those limits.", "The remaining notes are on the crystal's structure and ground state.", "The crystal lies 23 meV per atom above another structure of this formula, one from the Materials Project in space group P2_1/c."]}, "run_times": {"this_property": ["r²SCAN+SOC single point with band energies, 19 runs (32 atoms, 24 k-points): from 29 s (bands at 6 k-points) to 7.9 min (bands at 58 k-points) on 16 vCPUs, summing to 50 min.", "Gaussian-process model of a hybrid's correction to the bands, 4 runs: 1 to 2 s each on 4 vCPUs (AMD EPYC), summing to 6 s.", "HSE06+SOC single point with band energies, 7 runs (32 atoms, 12 k-points, bands at 6 k-points, light settings): 3.0 to 4.7 min each on 32 vCPUs (AMD EPYC), summing to 24 min.", "BoltzTraP2, band interpolation and Boltzmann transport, 3 runs (32 atoms, 34 bands): from 43 s (883 irreducible k-points) to 46 s (447 irreducible k-points) on 4 vCPUs (AMD EPYC), summing to 2.2 min.", "BoltzTraP2, band interpolation and search for valleys (32 atoms, 34 bands, 72 irreducible k-points): 2 s on 4 vCPUs (AMD EPYC).", "Together these used 26 vCPU-hours."]}}